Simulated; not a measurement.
{"formula": "K3NdP2S8", "space_group": "P2_1/c", "property": "refractive index and optical absorption", "method": {"name": "r²SCAN+rVV10 by independent particles, moved to HSE06's gap, without excitons, local fields, phonons or spin–orbit coupling", "program": "our DFT code", "known_error": "We have no test with 4f electrons held in the core, and in our tests on 54 other crystals with direct gaps over 1.2 eV, it missed the refractive index measured below the gap by 3% on average."}, "notes": ["The 4f electrons of Nd are held in the core, so every transition from or to them is missing, and the real crystal can absorb light below these onsets.", "The onsets share the error of HSE06's gap. In our tests on six semiconductors with 4f electrons in the core, HSE06's gap was narrower than the measured one, mostly an edge of absorption, by 0.35 eV on average and by up to 0.6.", "Coordinates of k are in the reciprocal axes of the conventional cell.", "The remaining notes are on the crystal's structure and ground state.", "Nd is calculated as trivalent, with its 4f electrons held in the core, so their moment and levels are left out. Its PAW file is pslibrary's, regenerated with an added f projector that was set by agreement with VASP.", "The gap in r²SCAN+rVV10 is usually too narrow, but the 4f levels that are left out, above all Pr's and Tb's, can really lie inside a wide gap, and make the real one narrower still."], "values": {"refractive_index_at_long_wavelengths": 2.09, "electronic_permittivity": 4.37, "refractive_index_at_589_nm": 2.17, "refractive_index_at_589_nm_by_polarisation": {"along b": 2.15, "at 21° from c": 2.17, "at 21° from a": 2.18}, "birefringence_at_long_wavelengths": 0.021, "birefringence_at_589_nm": 0.031, "abbe_number": 20, "onset_of_direct_absorption_at_1_per_μm_eV": 3.82, "onset_above_band_gap_eV": 0.36, "onset_of_direct_absorption_at_10_per_μm_eV": 4.3, "direct_absorption_at_589_nm_per_μm": 0, "efficiency_of_an_ideal_solar_cell_0.5_μm_thick_by_direct_absorption_percent": 0.4}, "structure": {"cell": {"a": 9.086, "b": 16.766, "c": 9.46, "beta": 89.63}, "sites": [["K", "4e", 0.1221, 0.2127, 0.1239], ["K", "4e", 0.2321, 0.0298, 0.5164], ["K", "4e", 0.3801, 0.7056, 0.8734], ["Nd", "4e", 0.2735, 0.5151, 0.4714], ["P", "4e", 0.0247, 0.5986, 0.724], ["P", "4e", 0.4927, 0.1024, 0.2486], ["S", "4e", 0.0423, 0.0225, 0.181], ["S", "4e", 0.0671, 0.6259, 0.9262], ["S", "4e", 0.1621, 0.66, 0.5908], ["S", "4e", 0.189, 0.1278, 0.8205], ["S", "4e", 0.2875, 0.6179, 0.2211], ["S", "4e", 0.3737, 0.1777, 0.3679], ["S", "4e", 0.4481, 0.5177, 0.7602], ["S", "4e", 0.461, 0.1241, 0.0358]], "relaxed_in": "r²SCAN+rVV10", "starting_structure": "a measured one from the Crystallography Open Database"}, "ground_state": {"method": "r²SCAN+rVV10", "program": "our DFT code", "energy_above_hull_meV_per_atom": 0, "magnetic_order_without_4f_moments": "none"}, "notes_on_the_results": {"notes": ["Every transition is moved up by 0.72 eV, which makes the least direct gap 3.47 eV, as in HSE06. That is also its band gap.", "The transition across r²SCAN+rVV10's least direct gap, at a point near k = (0.47, 0.04, −0.46), is weak: its Kane energy 2|p|²/m is 0.01 eV, as a mean over polarisations. Several states lie at each end, and the Kane energy is summed over those at one end. The first transition at that point whose mean Kane energy is 1 eV or more lies 1.28 eV higher.", "Direct absorption that is under 1 per μm, but can still matter in a thick piece, begins at the least direct gap of 3.47 eV.", "Some polarisation reaches 1 per μm at 3.78 eV, and at 3.94 eV all of them do, a spread of 0.15 eV. The first polarisation lies along a and the last along b, 90° apart.", "Up to 10 eV, the mean ε₂, smoothed by 0.1 eV, has peaks of 5.6 at 6.9 eV and 6.4 at 8.7 eV."]}, "run_times": {"this_property": ["Our DFT code, HSE06 single point with band energies (56 atoms, 4 k-points, bands at 8 k-points): 19 min on 32 vCPUs (AMD EPYC).", "Our DFT code, r²SCAN+rVV10 single point with independent-particle optics (56 atoms, 18 k-points, 471 bands, k·p interpolation between the k-points): 1.9 min on 16 vCPUs (AMD EPYC).", "Our DFT code, r²SCAN+rVV10 single point with independent-particle optics (56 atoms, 18 k-points, 1 k-point for the optics, 132 empty bands): 83 s on 16 vCPUs (AMD EPYC).", "Together these used 11 vCPU-hours."]}}